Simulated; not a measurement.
{"formula": "MnPtCuZn", "space_group": "F-43m", "property": "optical response and colour of a metal", "method": {"name": "r²SCAN", "program": "dft", "known_error": "In our tests on 21 metals, its reflectance near 633 nm missed the measured one by 4 percentage points in the median, but by 19 to 28 in copper, TiN and AuAl₂, and in an earlier test by 38 in VN."}, "notes": ["The spectrum is that of independent particles, without local fields or spin–orbit coupling. The free electrons' damping isn't calculated, but taken as 0.1 eV. The transitions between bands are smeared by 0.1 eV, and their lifetimes, which would smooth peaks and dips, are left out.", "A reflectance is a flat surface's at normal incidence, and the colour is that of its mirror reflection in daylight. They and ε are means over polarisations. The film is free-standing and has that mean ε, and the sunlight is AM1.5G. The sphere is far smaller than the wavelength, and a value for a range is a mean over photon energy. The dip is the lowest clear local minimum from 390 to 750 nm, and its place is only rough.", "The lowest plasmon is taken as the first energy at which ε₁ rises through zero with an ε₂ under 2, or under 5 if that zero is sharp. The strongest peak of energy loss can lie far higher. Over 8 eV ε₁ often grazes zero, so the plasmon can be many eV wide, and another zero could have counted. Its energy hasn't been tested against measurement.", "The remaining notes are on the crystal's structure and ground state.", "r²SCAN can give a metal moments that are too large, or that the real one lacks, and can choose the wrong order."], "caution": "Some of these results are doubtful; see the notes after them.", "values": {"unscreened_plasma_energy_of_free_electrons_eV": 4.7, "polarisation_of_plasmon_and_onset": "in the direction in which the crystal conducts best", "lowest_plasmon_eV": 13.82, "interband_onset_eV": null, "reflectance_percent": {"450 nm": 58, "550 nm": 57, "633 nm": 57, "650 nm": 57}, "permittivity_at_633_nm": {"ε1": -3.2, "ε2": 22}, "dip_in_reflectance": {"wavelength_nm": 570, "reflectance_percent": 57}, "interband_ε2": {"0.5 eV": 49, "0.75 eV": 42, "1 eV": 42, "1.25 eV": 38, "1.5 eV": 26, "2 eV": 22, "3 eV": 13, "5 eV": 6.3}, "plasmonic_quality_−ε1/ε2_at_633_nm": 0.15, "colour_CIELAB": {"L*": 80, "a*": 0, "b*": -2, "C*": 2}, "sunlight_absorbed_by_an_opaque_piece_percent": 37, "daylight_through_a_10_nm_film_percent": 21, "width_of_hyperbolic_range_eV": null, "absorption_of_a_small_sphere_in_water_um2_per_um3": {"400 to 700 nm": 14, "700 to 1350 nm": 4.8}, "mean_interband_ε2_from_800_to_2500_nm": 39}, "structure": {"cell": {"a": 6.023}, "sites": [["Mn", "4a", 0, 0, 0], ["Pt", "4b", 0.5, 0.5, 0.5], ["Cu", "4c", 0.25, 0.25, 0.25], ["Zn", "4d", 0.75, 0.75, 0.75]], "relaxed_in": "r²SCAN", "starting_structure": "a calculated one from the Open Quantum Materials Database"}, "ground_state": {"method": "r²SCAN", "program": "dft", "energy_above_hull_meV_per_atom": 74, "magnetic_order": "antiferromagnetic"}, "notes_on_the_results": {"notes": ["The free electrons' plasma energy is 4.70 eV (5.4 at 41° from a, 5.4 at 36° from b and 2.8 at 55° from a). The plasmon is given for light polarised in the direction in which the crystal conducts best. That polarisation's ε₁ first rises through zero at 4.60 eV, but with an ε₂ of 5.4 that is too damped to count as a plasmon. The lowest zero that is sharp, or has little loss, is the plasmon at 13.82 eV.", "Up to 8 eV, the mean ε₂ of the transitions between bands has a local peak of 6.7 at 5.6 eV. For light polarised in the direction in which the crystal conducts best, the ε₂ of the transitions between bands is already over 1 at 0.3 eV, the lowest energy that is looked at, so no onset is given. A clear window, in which it stays under 1 just above the plasmon, is looked for only where the plasmon lies under 5 eV.", "At 633 nm, by axis, ε is −7.5 + 32i at 55° from b, −1.1 + 18i at 45° from b and −1.1 + 18i at 35° from c. Depending on the polarisation, the reflectance runs from 53 to 65%, a contrast of 12 points.", "Between 0.5 and 5 eV, a small sphere of it in water absorbs with its most prominent peak at 4.40 eV, where its cross-section for each volume is 72 μm² per μm³ and ε is −1.2 + 5.4i. The sphere's plasmon needs ε₁ near −3.5 and a small ε₂.", "From 0.38 eV to 1.27 eV, ε₁ is negative for one polarisation and positive for another, and that is the widest of several such stretches. But to count as hyperbolic it has to be larger in size than ε₂ in both, and no such range is 0.05 eV wide. Within that stretch it comes nearest at 0.68 eV, where ε is −40 + 45i at 35° from b and 20 + 58i at 55° from a.", "r²SCAN puts the filled d bands of Cu too high, so any transitions from them begin too low, in a true metal by some tenths of an eV. These are the figures of the magnetic order that is given, and can change much with that order. The plasma energy and colour can be far off if the moments are false. Its magnetic order, with its orbitals, has less symmetry than the structure, and so adds to any difference between polarisations. Domains, or warmth, would average that part out.", "The order of its spins splits polarisations that the structure makes alike, so its contrast between polarisations and any hyperbolic range may owe something to that order, and aren't given as values.", "The remaining notes are on the crystal's structure and ground state.", "In its magnetic order, a distortion strains the crystal by up to 0.3%, which is averaged out in the structure that is given."]}, "run_times": {"this_property": ["r²SCAN single point with independent-particle optics (8 atoms, 864 k-points, 121 bands, k·p interpolation between the k-points, spin-polarised): 6.0 min on 4 vCPUs (Intel Xeon)."]}}